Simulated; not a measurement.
{"material": "β-Al₀.₇₅Ga₁.₂₅O₃/β-Al₁.₂₅Ga₀.₇₅O₃ on β-Al₁.₂₅Ga₀.₇₅O₃(001)", "family": "junctions of β-Ga₂O₃'s alloys", "design": {"substrate": "beta-Al1.25Ga0.75O3", "face": "001", "first": "beta-Al0.75Ga1.25O3", "second": "beta-Al1.25Ga0.75O3"}, "junction": "β-Al₀.₇₅Ga₁.₂₅O₃/β-Al₁.₂₅Ga₀.₇₅O₃ on β-Al₁.₂₅Ga₀.₇₅O₃(001)", "structure": "β-gallia", "substrate": "β-Al₁.₂₅Ga₀.₇₅O₃", "face": "(001)", "method": {"program": "dft", "version": "0.2.0 for most permittivities and relaxations of superlattices", "settings": "PAW at 520 eV. Each layer is relaxed in r²SCAN as a strained bulk crystal. Its band edges are those of a dielectric-dependent hybrid, which is PBE0 with its share of exact exchange set once to the inverse of the layer's electronic permittivity in r²SCAN. r²SCAN adds the shifts from a finer k-mesh and from spin–orbit coupling. The potentials at the atoms of an r²SCAN superlattice line up the two layers, whose middles are held while the interfaces relax, and the barriers are the mean of its two interfaces'."}, "check_against_measurements": {"summary": "The barrier for electrons was compared with 10 measured junctions of β-(Al,Ga)₂O₃ on β-Ga₂O₃ (Bhuiyan et al., 2020, 2021 and 2023; Wakabayashi et al., 2018), each a valence offset from photoemission plus measured gaps, with up to 52% Al, which was rounded to eighths. Its mean error was 0.07 eV in a value and 0.12 eV in a change between two junctions, but nine of the ten come from one laboratory and are uncertain by 0.15 to 0.2 eV, and four are on (100), which isn't offered here since its calculated value depends by up to 0.2 eV on where the alloy's cell is cut. The barrier for holes, on which the type of alignment rests, failed its check, and the face's effect, alloys with In or more Al, other substrates and the gaps are unchecked.", "properties": {"barrier for electrons": {"bar": "met", "least_change_taken_as_resolved": "0.2 eV"}}, "failed": {"barrier for holes": "an error in a change of 0.133 eV, against a bar of 0.06 and 0.125 for predicting no change"}}, "warnings": "An alloy is one small ordered cell, the interfaces are undoped, and the atoms don't vibrate. Whether a layer could be grown, or would relax its strain, separate or take another structure, is untested.", "definitions": "The barrier for electrons is the second layer's conduction edge less the first's, and that for holes is the first's valence edge less the second's. Of the four methods, the last is the result, and the only one that the check against measurements speaks of. The substrate only sets the lattice in the plane. Strain is positive under tension, against a lattice that in an alloy is interpolated linearly between calculated ones.", "barriers_from_the_first_layer_into_the_second_eV": {"r²SCAN": {"electrons": 0.464, "holes": -0.02}, "HSE06": {"electrons": 0.438, "holes": 0.006}, "dielectric-dependent hybrid": {"electrons": 0.506, "holes": 0.137}, "that hybrid with spin–orbit coupling": {"electrons": 0.506, "holes": 0.137}}, "calculated_alignment": "straddling (type I)", "layers": [{"material": "β-Al₀.₇₅Ga₁.₂₅O₃", "is_an_ordered_model_of_an_alloy": true, "strains_along_the_cell_vectors_in_the_plane_percent": [-0.92, -1.1], "principal_strains_in_the_plane_percent": [-1.1, -0.92], "strain_along_the_growth_percent": 0.48, "mean_bonds_A": {"Al–O": 1.925, "Ga–O": 1.978, "Ga–O in tetrahedra": 1.838}, "electronic_permittivity_r2scan": 3.44, "share_of_exact_exchange": 0.291, "orbitals_of_the_edges_r2scan": {"valence": {"O 2p": 0.986, "Ga 3d": 0.005}, "conduction": {"O 2s": 0.31, "O 2p": 0.053, "Al 3s": 0.126, "Ga 4s": 0.494, "Ga 4p": 0.014}}, "gap_eV": {"r²SCAN": 3.759, "HSE06": 4.898, "dielectric-dependent hybrid": 6.058, "that hybrid with spin–orbit coupling": 6.058}, "structure_before_relaxing_A": {"symbols": ["O", "O", "O", "O", "O", "O", "O", "O", "O", "O", "O", "O", "Al", "Al", "Al", "Ga", "Ga", "Ga", "Ga", "Ga"], "cell": [[11.975, 0.0, 0.0], [0.0, 2.958, 0.0], [-1.386858, 0.0, 5.604031]], "positions": [[1.823321, 0.0, 0.616443], [7.810821, 1.479, 0.616443], [5.583178, 0.0, 1.440236], [11.570678, 1.479, 1.440236], [9.297268, 0.0, 2.448962], [3.309768, 1.479, 2.448962], [1.290874, 0.0, 3.15507], [7.278374, 1.479, 3.15507], [5.004965, 0.0, 4.163795], [-0.982535, 1.479, 4.163795], [8.764822, 0.0, 4.987588], [2.777322, 1.479, 4.987588], [7.468027, 0.0, 1.759666], [1.480527, 1.479, 1.759666], [3.120116, 0.0, 3.844365], [9.107616, 1.479, 3.844365], [10.612944, 0.0, 1.148826], [4.625444, 1.479, 1.148826], [-0.024802, 0.0, 4.455205], [5.962698, 1.479, 4.455205]]}, "structure_after_relaxing_A": {"symbols": ["O", "O", "O", "O", "O", "O", "O", "O", "O", "O", "O", "O", "Al", "Al", "Al", "Ga", "Ga", "Ga", "Ga", "Ga"], "cell": [[11.975, 0.0, 0.0], [0.0, 2.958, 0.0], [-1.400184, 0.0, 5.596529]], "positions": [[1.844265, 0.0, 0.681668], [7.770817, 1.479, 0.645459], [5.60898, 0.0, 1.423476], [11.645598, 1.479, 1.454622], [9.252727, -0.0, 2.41551], [3.287528, 1.479, 2.463123], [1.325484, 0.0, 3.13487], [7.239055, 1.479, 3.100517], [4.928271, -0.0, 4.149099], [-0.978223, 1.479, 4.174523], [8.714094, -0.0, 4.992316], [2.753957, 1.479, 4.926027], [7.428606, -0.0, 1.758846], [1.490356, 1.479, 1.798487], [3.12367, 0.0, 3.806011], [9.108202, 1.479, 3.820696], [10.615791, 0.0, 1.153341], [4.583937, 1.479, 1.113644], [0.046781, 0.0, 4.49353], [5.958263, 1.479, 4.459523]]}}, {"material": "β-Al₁.₂₅Ga₀.₇₅O₃", "is_an_ordered_model_of_an_alloy": true, "strains_along_the_cell_vectors_in_the_plane_percent": [0.0, 0.0], "principal_strains_in_the_plane_percent": [0.0, 0.0], "strain_along_the_growth_percent": -0.11, "mean_bonds_A": {"Al–O": 1.93, "Al–O in tetrahedra": 1.783, "Ga–O in tetrahedra": 1.836}, "electronic_permittivity_r2scan": 3.25, "share_of_exact_exchange": 0.308, "orbitals_of_the_edges_r2scan": {"valence": {"O 2p": 0.981, "Al 3p": 0.006, "Ga 4p": 0.006}, "conduction": {"O 2s": 0.308, "O 2p": 0.065, "Al 3s": 0.233, "Al 3p": 0.005, "Ga 4s": 0.38, "Ga 4p": 0.009}}, "gap_eV": {"r²SCAN": 4.203, "HSE06": 5.343, "dielectric-dependent hybrid": 6.701, "that hybrid with spin–orbit coupling": 6.701}, "structure_before_relaxing_A": {"symbols": ["O", "O", "O", "O", "O", "O", "O", "O", "O", "O", "O", "O", "Al", "Al", "Al", "Al", "Al", "Ga", "Ga", "Ga"], "cell": [[11.975, 0.0, 0.0], [0.0, 2.958, 0.0], [-1.372585, 0.0, 5.521966]], "positions": [[1.824891, 0.0, 0.607416], [7.812391, 1.479, 0.607416], [5.586846, 0.0, 1.419145], [11.574346, 1.479, 1.419145], [9.303506, 0.0, 2.413099], [3.316006, 1.479, 2.413099], [1.29891, 0.0, 3.108867], [7.28641, 1.479, 3.108867], [5.01557, 0.0, 4.102821], [-0.97193, 1.479, 4.102821], [8.777525, 0.0, 4.91455], [2.790025, 1.479, 4.91455], [7.472508, 0.0, 1.733897], [1.485008, 1.479, 1.733897], [3.129907, 0.0, 3.788069], [9.117407, 1.479, 3.788069], [10.61587, 0.0, 1.132003], [4.62837, 1.479, 1.132003], [-0.013455, 0.0, 4.389963], [5.974045, 1.479, 4.389963]]}, "structure_after_relaxing_A": {"symbols": ["O", "O", "O", "O", "O", "O", "O", "O", "O", "O", "O", "O", "Al", "Al", "Al", "Al", "Al", "Ga", "Ga", "Ga"], "cell": [[11.975, 0.0, 0.0], [0.0, 2.958, 0.0], [-1.40248, 0.0, 5.516134]], "positions": [[1.77551, 0.0, 0.654112], [7.805622, 1.479, 0.640788], [5.653427, 0.0, 1.434917], [11.550552, 1.479, 1.408937], [9.306945, -0.0, 2.388745], [3.261224, 1.479, 2.412826], [1.291428, -0.0, 3.087577], [7.324109, 1.479, 3.107372], [4.928849, -0.0, 4.078783], [-1.04264, 1.479, 4.078169], [8.811612, 0.0, 4.920395], [2.761918, 1.479, 4.868961], [7.490085, 0.0, 1.754527], [1.427447, 1.479, 1.753125], [3.104338, -0.0, 3.74991], [9.116916, 1.479, 3.78177], [10.609317, -0.0, 1.13047], [4.616356, 1.479, 1.125934], [-0.029895, 0.0, 4.397177], [5.962082, 1.479, 4.386839]]}}], "superlattice": {"thicknesses_A": {"β-Al₀.₇₅Ga₁.₂₅O₃": 14.0, "β-Al₁.₂₅Ga₀.₇₅O₃": 13.8}, "atoms_held": [1, 4, 7, 10, 13, 16, 19, 21, 23, 25, 26, 28, 31, 34, 37, 39, 41, 44, 46, 48, 51, 53, 54, 56, 58, 60, 63, 66, 69, 72, 75, 78, 80, 82, 85, 88, 91, 93, 95, 98], "structure_before_relaxing_A": {"symbols": ["O", "O", "O", "O", "O", "O", "O", "O", "O", "O", "O", "O", "O", "O", "O", "O", "O", "O", "O", "O", "O", "O", "O", "O", "O", "O", "O", "O", "O", "O", "Al", "Al", "Al", "Al", "Al", "Al", "Al", "Al", "Ga", "Ga", "Ga", "Ga", "Ga", "Ga", "Ga", "Ga", "Ga", "Ga", "Ga", "Ga", "O", "O", "O", "O", "O", "O", "O", "O", "O", "O", "O", "O", "O", "O", "O", "O", "O", "O", "O", "O", "O", "O", "O", "O", "O", "O", "O", "O", "O", "O", "Al", "Al", "Al", "Al", "Al", "Al", "Al", "Al", "Al", "Al", "Al", "Al", "Ga", "Ga", "Ga", "Ga", "Ga", "Ga", "Ga", "Ga"], "cell": [[11.975, 0.0, 0.0], [0.0, 2.958, 0.0], [4.96834, 0.0, 27.781658]], "positions": [[1.844265, 0.0, 0.681668], [12.419081, 0.0, 6.278197], [11.018897, 0.0, 11.874726], [7.770817, 1.479, 0.645459], [6.370633, 1.479, 6.241988], [4.970449, 1.479, 11.838517], [5.60898, 0.0, 1.423476], [4.208796, 0.0, 7.020005], [2.808612, 0.0, 12.616534], [11.645598, 1.479, 1.454622], [10.245414, 1.479, 7.051151], [8.84523, 1.479, 12.64768], [9.252727, 0.0, 2.41551], [7.852543, 0.0, 8.012039], [6.452359, 0.0, 13.608568], [3.287528, 1.479, 2.463123], [1.887344, 1.479, 8.059652], [12.46216, 1.479, 13.656181], [1.325484, 0.0, 3.13487], [11.9003, 0.0, 8.731399], [7.239055, 1.479, 3.100517], [5.838871, 1.479, 8.697046], [4.928271, 0.0, 4.149099], [3.528087, 0.0, 9.745628], [10.996777, 1.479, 4.174523], [9.596593, 1.479, 9.771052], [8.714094, 0.0, 4.992316], [7.31391, 0.0, 10.588845], [2.753957, 1.479, 4.926027], [13.328773, 1.479, 10.522556], [7.428606, 0.0, 1.758846], [6.028422, 0.0, 7.355375], [4.628238, 0.0, 12.951904], [1.490356, 1.479, 1.798487], [12.065172, 1.479, 7.395016], [10.664988, 1.479, 12.991545], [3.12367, 0.0, 3.806011], [1.723486, 0.0, 9.40254], [9.108202, 1.479, 3.820696], [7.708018, 1.479, 9.417225], [10.615791, 0.0, 1.153341], [9.215607, 0.0, 6.74987], [7.815423, 0.0, 12.346399], [4.583937, 1.479, 1.113644], [3.183753, 1.479, 6.710173], [13.758569, 1.479, 12.306702], [12.021781, 0.0, 4.49353], [10.621597, 0.0, 10.090059], [5.958263, 1.479, 4.459523], [4.558079, 1.479, 10.056052], [9.54881, 0.0, 17.403502], [8.14633, 0.0, 22.919636], [3.603922, 1.479, 17.390178], [14.176442, 1.479, 22.906312], [13.426727, 0.0, 18.184307], [12.024247, 0.0, 23.700441], [7.348852, 1.479, 18.158327], [5.946372, 1.479, 23.674461], [5.105245, 0.0, 19.138135], [15.677765, 0.0, 24.654269], [11.034524, 1.479, 19.162216], [9.632044, 1.479, 24.67835], [10.467208, 0.0, 14.320833], [9.064728, 0.0, 19.836967], [7.662248, 0.0, 25.353101], [4.524889, 1.479, 14.340628], [15.097409, 1.479, 19.856762], [13.694929, 1.479, 25.372896], [14.104629, 0.0, 15.312039], [12.702149, 0.0, 20.828173], [11.299669, 0.0, 26.344307], [8.13314, 1.479, 15.311425], [6.73066, 1.479, 20.827559], [5.32818, 1.479, 26.343693], [6.012392, 0.0, 16.153651], [4.609912, 0.0, 21.669785], [15.182432, 0.0, 27.185919], [11.937698, 1.479, 16.102217], [10.535218, 1.479, 21.618351], [9.132738, 1.479, 27.134485], [15.263385, 0.0, 18.503917], [13.860905, 0.0, 24.020051], [9.200747, 1.479, 18.502515], [7.798267, 1.479, 24.018649], [12.280118, 0.0, 14.983166], [10.877638, 0.0, 20.4993], [9.475158, 0.0, 26.015434], [6.317696, 1.479, 15.015026], [4.915216, 1.479, 20.53116], [15.487736, 1.479, 26.047294], [6.407617, 0.0, 17.87986], [5.005137, 0.0, 23.395994], [12.389656, 1.479, 17.875324], [10.987176, 1.479, 23.391458], [9.145885, 0.0, 15.630433], [7.743405, 0.0, 21.146567], [6.340925, 0.0, 26.662701], [3.162862, 1.479, 15.620095], [13.735382, 1.479, 21.136229], [12.332902, 1.479, 26.652363]]}, "structure_after_relaxing_A": {"symbols": ["O", "O", "O", "O", "O", "O", "O", "O", "O", "O", "O", "O", "O", "O", "O", "O", "O", "O", "O", "O", "O", "O", "O", "O", "O", "O", "O", "O", "O", "O", "Al", "Al", "Al", "Al", "Al", "Al", "Al", "Al", "Ga", "Ga", "Ga", "Ga", "Ga", "Ga", "Ga", "Ga", "Ga", "Ga", "Ga", "Ga", "O", "O", "O", "O", "O", "O", "O", "O", "O", "O", "O", "O", "O", "O", "O", "O", "O", "O", "O", "O", "O", "O", "O", "O", "O", "O", "O", "O", "O", "O", "Al", "Al", "Al", "Al", "Al", "Al", "Al", "Al", "Al", "Al", "Al", "Al", "Ga", "Ga", "Ga", "Ga", "Ga", "Ga", "Ga", "Ga"], "cell": [[11.975, 0.0, 0.0], [0.0, 2.958, 0.0], [4.96834, 0.0, 27.781658]], "positions": [[1.825684, 0.0, 0.687125], [12.419081, 0.0, 6.278197], [11.016709, 0.0, 11.864178], [7.787618, 1.479, 0.655955], [6.370633, 1.479, 6.241988], [4.986206, 1.479, 11.847487], [5.619303, 0.0, 1.434058], [4.208796, 0.0, 7.020005], [2.833158, 0.0, 12.631623], [11.632789, 1.479, 1.461445], [10.245414, 1.479, 7.051151], [8.837026, 1.479, 12.628017], [9.258451, 0.0, 2.412101], [7.852543, 0.0, 8.012039], [6.454808, 0.0, 13.656057], [3.283054, 1.479, 2.46574], [1.887344, 1.479, 8.059652], [12.45809, 1.479, 13.638079], [1.323647, 0.0, 3.138673], [11.9003, 0.0, 8.731399], [7.244088, 1.479, 3.106093], [5.838871, 1.479, 8.697046], [4.928093, 0.0, 4.147843], [3.528087, 0.0, 9.745628], [10.997426, 1.479, 4.181566], [9.596593, 1.479, 9.771052], [8.714094, 0.0, 4.992316], [7.308056, 0.0, 10.591079], [2.753957, 1.479, 4.926027], [13.338821, 1.479, 10.52769], [7.437163, 0.0, 1.771322], [6.028422, 0.0, 7.355375], [4.660516, 0.0, 12.967184], [1.477127, 1.479, 1.803461], [12.065172, 1.479, 7.395016], [10.656529, 1.479, 12.97107], [3.121238, 0.0, 3.807009], [1.723486, 0.0, 9.40254], [9.115454, 1.479, 3.819921], [7.708018, 1.479, 9.417225], [10.608455, 0.0, 1.125957], [9.215607, 0.0, 6.74987], [7.792559, 0.0, 12.359123], [4.590684, 1.479, 1.132702], [3.183753, 1.479, 6.710173], [13.777448, 1.479, 12.309118], [12.021781, 0.0, 4.49353], [10.617456, 0.0, 10.083886], [5.958263, 1.479, 4.459523], [4.561419, 1.479, 10.061311], [9.540741, 0.0, 17.393069], [8.14633, 0.0, 22.919636], [3.60138, 1.479, 17.390732], [14.176442, 1.479, 22.906312], [13.426727, 0.0, 18.184307], [12.020973, 0.0, 23.694918], [7.348852, 1.479, 18.158327], [5.942536, 1.479, 23.681994], [5.105245, 0.0, 19.138135], [15.680026, 0.0, 24.648273], [11.034524, 1.479, 19.162216], [9.632475, 1.479, 24.680373], [10.486801, 0.0, 14.312037], [9.064728, 0.0, 19.836967], [7.658345, 0.0, 25.360541], [4.498746, 1.479, 14.329502], [15.097409, 1.479, 19.856762], [13.688297, 1.479, 25.359031], [14.104436, 0.0, 15.310768], [12.702149, 0.0, 20.828173], [11.305195, 0.0, 26.344964], [8.124266, 1.479, 15.287981], [6.73066, 1.479, 20.827559], [5.330432, 1.479, 26.37913], [5.997483, 0.0, 16.163576], [4.609912, 0.0, 21.669785], [15.150394, 0.0, 27.129016], [11.944572, 1.479, 16.09866], [10.535218, 1.479, 21.618351], [9.128966, 1.479, 27.134632], [15.263385, 0.0, 18.503917], [13.850104, 0.0, 24.016976], [9.200747, 1.479, 18.502515], [7.797451, 1.479, 24.025086], [12.289222, 0.0, 14.981232], [10.877638, 0.0, 20.4993], [9.478385, 0.0, 26.019434], [6.2929, 1.479, 15.02534], [4.915216, 1.479, 20.53116], [15.493403, 1.479, 26.01497], [6.408088, 0.0, 17.884575], [5.005137, 0.0, 23.395994], [12.390131, 1.479, 17.873149], [10.987176, 1.479, 23.391458], [9.146794, 0.0, 15.610916], [7.743405, 0.0, 21.146567], [6.356072, 0.0, 26.69759], [3.155554, 1.479, 15.621351], [13.735382, 1.479, 21.136229], [12.339089, 1.479, 26.660479]]}}, "run_times": ["r²SCAN relaxation of a strained layer in the DFT code, 2 runs (20 atoms): 23 to 31 s each on 16 vCPUs (AMD EPYC).", "r²SCAN bands and permittivity of a strained layer in the DFT code, 2 runs (20 atoms): 89 to 119 s each on 16 vCPUs (AMD EPYC, Intel Xeon).", "r²SCAN, HSE06, dielectric-dependent hybrid and spin–orbit levels of a strained layer in the DFT code, 2 runs (20 atoms): 55 to 77 s each on 16 vCPUs (AMD EPYC).", "r²SCAN relaxation of the superlattice (100 atoms): 56 s on 16 vCPUs (AMD EPYC)."]}